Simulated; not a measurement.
{"formula": "Y5BiSb4", "space_group": "Immm", "property": "relaxed structure and formation energy", "method": {"name": "r²SCAN+rVV10", "program": "dft"}, "notes": ["A learned potential took the relaxation's first steps, and DFT finished it. No distortion of lower symmetry was looked for, except any that an order of spins or orbitals brings, so the crystal may be unstable against one.", "The values with spin–orbit coupling rest on a further run, with no atom moved. All the others leave it out.", "The hull is built from a list of measured and predicted phases of these elements, in the same method. Most of those were relaxed by a learned potential and then loosely by DFT, which in a few left the potential's cell as it was.", "In our tests the cohesive energies of 22 transition metals missed by 0.4 eV per atom on average, and a compound carries its elements' errors in proportion.", "Without spin–orbit coupling, which lowers free atoms of Tl, Pb, Bi and Po, the cohesive energy is too high.", "The states at the Fermi level are averaged over about 0.1 eV.", "A label such as Y1 counts that element's sites, in the structure's order.", "The formation energy is relative to hcp Y (ferromagnetic in r²SCAN+rVV10, unlike the real metal; the moments lower that metal by about 40 meV per Y atom), rhombohedral Bi and rhombohedral Sb."], "structure": {"cell": {"a": 4.387, "b": 6.202, "c": 21.942}, "sites": [["Y", "2a", 0, 0, 0], ["Y", "4i", 0, 0, 0.1996], ["Y", "4i", 0, 0, 0.3978], ["Bi", "2d", 0.5, 0, 0.5], ["Sb", "4j", 0.5, 0, 0.1], ["Sb", "4j", 0.5, 0, 0.2991]], "relaxed_in": "r²SCAN+rVV10", "before_relaxation": {"source": "a calculated one from the Alexandria database", "space_group": "Immm", "cell": {"a": 4.406, "b": 6.232, "c": 22.05}, "sites": [["Y", "2a", 0, 0, 0], ["Y", "4i", 0, 0, 0.1995], ["Y", "4i", 0, 0, 0.3973], ["Bi", "2d", 0.5, 0, 0.5], ["Sb", "4j", 0.5, 0, 0.0999], ["Sb", "4j", 0.5, 0, 0.2989]]}}, "values": {"formation_energy_eV_per_atom": -1.351, "energy_above_hull_meV_per_atom": 1, "cohesive_energy_eV_per_atom": 4.9, "band_gap_eV": 0.0, "states_at_fermi_level_per_eV_per_atom": 0.11, "unenhanced_sommerfeld_coefficient_mJ_per_K2_per_mol_of_atoms": 0.26, "density_g_per_cm3": 6.35, "volume_Å3_per_atom": 29.85, "magnetic_order": "none", "formation_energy_with_spin_orbit_eV_per_atom": -1.349, "band_gap_with_spin_orbit_eV": 0.0, "states_at_fermi_level_with_spin_orbit_per_eV_per_atom": 0.13, "dimensions_of_bonding": 3, "is_polar": false, "nearest_neighbours_Å": {"Y–Sb": 3.08, "Y–Bi": 3.1}, "neighbours": {"Y1": "2 Bi at 3.10 Å and 4 Sb at 3.10 Å", "Y2": "6 Sb (2 at 3.09 and 4 at 3.10 Å) [octahedron]", "Y3": "4 Sb (2 at 3.08 and 2 at 3.10 Å) and 2 Bi at 3.14 Å", "Bi": "6 Y (2 at 3.10 and 4 at 3.14 Å) [octahedron]", "Sb1": "6 Y at 3.10 Å [octahedron]", "Sb2": "6 Y (2 at 3.08, 2 at 3.09 and 2 at 3.10 Å) [octahedron]"}, "lowest_mixture_of_other_formulas": [{"formula": "YSb", "space_group": "Fm-3m", "share_of_atoms": 0.8, "formation_energy_eV_per_atom": -1.405, "structure_is_from": "the Materials Project"}, {"formula": "YBi", "space_group": "Fm-3m", "share_of_atoms": 0.2, "formation_energy_eV_per_atom": -1.141, "structure_is_from": "the Materials Project"}], "energy_above_that_mixture_meV_per_atom": 1}, "notes_on_the_results": {"notes": ["Another structure of this formula, one built by analogy with a form of Ce₅BiSb₄, in space group R-3m, lies 1 meV per atom below the crystal, which counts as a tie, and has nearly the same volume.", "No lower state came from starting with parallel spins.", "Its electrons could fill whole bands, but these overlap the next by at least 0.93 eV."], "on_the_method": {"known_error": "On compounds with a large volume per atom in our tests, it missed measured formation enthalpies by 0.06 eV per atom and volumes by 1.7% on average. Its competing phases and elements may have used any of our builds. Put on one zero, their energies agreed within 0.13 meV per atom in nine of ten, but about one magnetic run in fifty ended in another state."}}, "run_times": {"relaxation_and_ground_state": ["The learned potential PET-MAD, first guess at the structure, which DFT may not use (10 atoms): 13 s on 4 vCPUs (AMD EPYC).", "r²SCAN+rVV10 single point, 2 runs (10 atoms): 11 s (120 k-points, light settings) and 13 s (25 k-points, spin-polarised) on 4 vCPUs (AMD EPYC).", "r²SCAN+rVV10 single point, 3 runs (10 atoms): from 7 s to 8 s (both of those: 120 k-points, spin-polarised, light settings) on 16 vCPUs (AMD EPYC), summing to 23 s.", "r²SCAN+rVV10 relaxation (10 atoms, 120 k-points, 4 steps): 11 s on 16 vCPUs (AMD EPYC).", "r²SCAN+rVV10 single point with band energies (10 atoms, 160 k-points, bands at 156 k-points): 12 s on 16 vCPUs (AMD EPYC).", "r²SCAN+rVV10 single point with density of states (10 atoms, 64 k-points, 512-point k-mesh for the density of states): 9 s on 16 vCPUs (AMD EPYC).", "r²SCAN+rVV10+SOC single point with density of states (10 atoms, 64 k-points, 512-point k-mesh for the density of states): 17 s on 16 vCPUs (AMD EPYC).", "Together these used 22 vCPU-minutes."]}}